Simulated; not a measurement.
{"formula": "Mn2Pd3Sn", "space_group": "C2/m", "property": "relaxed structure and formation energy", "method": {"name": "r²SCAN", "program": "dft", "known_error": "On magnetic metals in our tests, it missed measured formation enthalpies by 0.08 eV per atom and volumes by 2% on average. Its competing phases and elements may have used any of our builds. Put on one zero, their energies agreed within 0.13 meV per atom in nine of ten, but about one magnetic run in fifty ended in another state."}, "notes": ["A learned potential took the relaxation's first steps, and DFT finished it. No distortion of lower symmetry was looked for, except any that an order of spins or orbitals brings, so the crystal may be unstable against one.", "The values with spin–orbit coupling rest on a further run, with no atom moved and the spins started along c. All the others leave it out.", "The hull is built from a list of measured and predicted phases of these elements, in the same method. Most of those were relaxed by a learned potential and then loosely by DFT, which in a few left the potential's cell as it was.", "In our tests the cohesive energies of 22 transition metals missed by 0.4 eV per atom on average, and a compound carries its elements' errors in proportion.", "The states at the Fermi level are averaged over about 0.1 eV.", "A label such as Mn1 counts that element's sites, in the structure's order.", "The formation energy is relative to antiferromagnetic δ-Mn (lower in r²SCAN than its usual form), fcc Pd (ferromagnetic in r²SCAN, unlike the real metal; the moments lower that metal by about 10 meV per Pd atom) and grey Sn.", "r²SCAN puts grey tin, the reference for Sn, about 0.1 eV per atom too far below white tin, the metal (against the real difference in Mehl et al., arXiv:2010.07168). So a metal's formation energy can be about 0.1 eV too high for each Sn atom, as our fit to measured intermetallics also finds, with a wide scatter. That changes its energy above the hull only where elemental Sn is a competing phase.", "r²SCAN can give a metal moments that are too large, or that the real one lacks, and can choose the wrong order.", "r²SCAN's large moments on Mn made several metals' volumes over 5% too large in our tests."], "caution": "Some of these results are doubtful; see the notes after them.", "structure": {"cell": {"a": 8.1, "b": 4.28, "c": 11.071, "beta": 97.42}, "sites": [["Mn", "2a", 0, 0, 0], ["Mn", "2c", 0, 0, 0.5], ["Mn", "4i", 0.3442, 0, 0.3417], ["Pd", "4i", 0.0125, 0, 0.2578], ["Pd", "4i", 0.3269, 0, 0.5797], ["Pd", "4i", 0.3415, 0, 0.0855], ["Sn", "4i", 0.3237, 0, 0.8316]], "relaxed_in": "r²SCAN", "before_relaxation": {"source": "a calculated one from the Materials Project", "space_group": "P-3m1", "cell": {"a": 4.479, "c": 11.016}, "sites": [["Mn", "1a", 0, 0, 0], ["Mn", "1b", 0, 0, 0.5], ["Mn", "2d", "1/3", "2/3", 0.1588], ["Pd", "2c", 0, 0, 0.2456], ["Pd", "2d", "1/3", "2/3", 0.4146], ["Pd", "2d", "1/3", "2/3", 0.9174], ["Sn", "2d", "1/3", "2/3", 0.6678]]}}, "values": {"formation_energy_eV_per_atom": -0.509, "energy_above_hull_meV_per_atom": 25, "cohesive_energy_eV_per_atom": 4.18, "band_gap_eV": 0.0, "states_at_fermi_level_per_eV_per_atom": 0.31, "unenhanced_sommerfeld_coefficient_mJ_per_K2_per_mol_of_atoms": 0.73, "density_g_per_cm3": 9.56, "volume_Å3_per_atom": 15.86, "magnetic_order": "antiferromagnetic", "kind_of_order_is_decided_in_this_method": false, "net_moment_μB_per_formula_unit": 0.0, "formation_energy_with_spin_orbit_eV_per_atom": -0.504, "band_gap_with_spin_orbit_eV": 0.0, "states_at_fermi_level_with_spin_orbit_per_eV_per_atom": 0.31, "dimensions_of_bonding": 3, "is_polar": false, "nearest_neighbours_Å": {"Mn–Pd": 2.66, "Pd–Sn": 2.74}, "neighbours": {"Mn1": "8 Pd (4 at 2.73, 2 at 2.81 and 2 at 2.84 Å) and 4 Sn at 3.07 Å", "Mn2": "8 Pd (2 at 2.68, 2 at 2.70 and 4 at 2.76 Å) and 4 Mn at 2.95 Å [cuboctahedron]", "Mn3": "8 Pd at 2.66 to 2.83 Å, 2 Mn at 2.95 Å and 2 Sn at 3.07 Å", "Pd1": "5 Mn at 2.70 to 2.84 Å, 3 Sn at 2.77 Å and 4 Pd (2 at 2.98 and 2 at 3.07 Å)", "Pd2": "7 Mn at 2.66 to 2.76 Å, 1 Sn at 2.79 Å and 4 Pd (2 at 2.95 and 2 at 2.98 Å) [cuboctahedron]", "Pd3": "4 Mn (2 at 2.73, 1 at 2.81 and 1 at 2.83 Å), 4 Sn (2 at 2.74, 1 at 2.75 and 1 at 2.80 Å) and 4 Pd (2 at 3.07 and 2 at 3.10 Å)", "Sn": "8 Pd at 2.74 to 2.80 Å and 4 Mn at 3.07 Å"}, "lowest_mixture_of_other_formulas": [{"formula": "Pd2MnSn", "space_group": "Fm-3m", "share_of_atoms": 0.667, "formation_energy_eV_per_atom": -0.529, "structure_is_from": "the Materials Project"}, {"formula": "MnPd", "space_group": "P4/mmm", "share_of_atoms": 0.333, "formation_energy_eV_per_atom": -0.544, "structure_is_from": "the Materials Project"}], "energy_above_that_mixture_meV_per_atom": 25}, "notes_on_the_results": {"notes": ["The crystal's relaxation began in space group P-3m1 with 12 atoms in the primitive cell, and didn't keep that symmetry.", "Another structure of this formula, one from the Materials Project in space group P-3m1, lies 2 meV per atom above the crystal, which counts as a tie, and has nearly the same volume.", "The magnetic order is undecided, since the lowest states are too close to rank with confidence.", "Against the structure on which the magnetic orders were first compared, the lowest one's relaxation strains the crystal by up to 8.8% and shifts atoms by up to 0.10 Å."]}, "run_times": {"relaxation_and_ground_state": ["The learned potential PET-OMat, first guess at the structure, which DFT may not use (12 atoms): 7 s on 4 vCPUs (Intel Xeon).", "r²SCAN single point, 15 runs (spin-polarised): from 8 s (12 atoms, 50 k-points) to 4.1 min (24 atoms, 240 k-points) on 4 vCPUs, summing to 17 min.", "r²SCAN single point, 6 runs (24 atoms, 144 k-points, spin-polarised, light settings): 17 to 32 s each on 16 vCPUs, summing to 2.5 min.", "r²SCAN relaxation, 4 runs (spin-polarised): from 15 s (12 atoms, 243 k-points, 5 steps) to 47 s (24 atoms, 120 k-points, 5 steps) on 16 vCPUs, summing to 2.0 min.", "r²SCAN relaxation (12 atoms, 243 k-points, spin-polarised, 5 steps): 30 s on 4 vCPUs (AMD EPYC 9R45).", "r²SCAN relaxation (24 atoms, 100 k-points, spin-polarised, 8 steps): 7 s on one H100 GPU.", "r²SCAN single point with band energies (24 atoms, 240 k-points, bands at 180 k-points, spin-polarised): 1.8 min on 16 vCPUs (Intel Xeon).", "r²SCAN single point with density of states (24 atoms, 70 k-points, 560-point k-mesh for the density of states, spin-polarised): 42 s on 16 vCPUs (AMD EPYC).", "r²SCAN+SOC single point with density of states (24 atoms, 70 k-points, 560-point k-mesh for the density of states): 21 min on 16 vCPUs (AMD EPYC).", "Together these used 8.8 vCPU-hours and 7 s of an H100."]}}